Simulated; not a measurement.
{"material": "amorphous SiO₂/largely crystalline HfO₂ with an oxide layer of 50% Na and 50% Ti", "family": "dipole layers between amorphous silica and largely crystalline hafnia", "design": {"dopant": "Ti", "codopant": "Na", "share": 50}, "added_cations_1e14_per_cm2": {"Na": 3.63, "Ti": 3.63}, "method": "Learned potentials made this structure. NEP89 quenched the two films, and PET-MAD relaxed them, and then, with every mass set to 25 u, melted the middle of the stack at 5000 K, held it at 3200 K for 4.5 ps, cooled it to 1400 K in 9 ps and then to 100 K, and relaxed it. r²SCAN at 500 eV (PAW, Γ point, dipole correction) then relaxed it for up to 12 steps, towards 0.12 eV/Å. Atoms tagged 0 stayed where the potentials put them, and those tagged 2 moved as one body. The undoped stacks' and crystalline oxides' values were calculated beforehand in the DFT code, with the same PAW files. A threshold shift is the vacuum step of a blank, which is the same stack with a layer of HfO₂, less this stack's.", "check_against_measurements": "This method missed its check: for six elements, differences between mean shifts were 0.32 V off, where 0.25 was allowed and predicting no change gives 0.44. That supports a large change's direction, and not its size. The other quantities are unchecked. No measured shift was compared for Na. Measured with Ti alone, in other stacks: about +0.25 V for 1 nm of its oxide (Maeng et al., Applied Physics Letters 96, 082905, 2010).", "limits": "There is no silicon channel, gate metal or fixed charge, and the layer was put at the interface by hand. The potentials have no explicit long-range electrostatics. PET-MAD's energies favour large dipoles more than r²SCAN's do, so it probably exaggerates differences between layers. The slab's free faces can set its gap. The melt's height is fixed by an assumed volume for each oxide, which the added thickness mostly repeats.", "note": "This is one small glass. Its step scatters from glass to glass by 0.6 to 1.2 V, depending on the layer, so only the mean of many is a prediction. A state's shares are as the DFT code divides it among the atoms, and another division would give other shares.", "zero_of_the_shifts": "The blank only adds HfO₂ to HfO₂, which should shift nothing, yet its vacuum step lies 0.26 ± 0.05 V from that of the stack with no layer, for an unknown cause. So the zero of these shifts is unsure by about that much, and those from the blank were mostly more negative than the measured ones.", "threshold_shift_of_all_cells_V": {"mean": -0.97, "standard_error": 0.075, "cells": 127, "mean_from_the_stack_with_no_layer": -0.704}, "r2SCAN": {"vacuum_step_hafnia_less_silica_eV": 0.548, "slab_gap_eV": 3.015, "highest_filled_state_shares": {"O": 0.95, "Si": 0.0, "Hf": 0.05, "Ti": 0.0, "Na": 0.0}, "lowest_empty_state_shares": {"O": 0.22, "Si": 0.0, "Hf": 0.05, "Ti": 0.73, "Na": 0.0}, "threshold_shift_V": -1.516, "largest_force_left_eV_per_angstrom": 0.155, "dopants": {"Na": {"effective_coordination_number": 4.01, "oxygen_bond_angstrom": 2.361, "share_of_its_oxygens_on_Si": 0.44, "share_of_its_oxygens_on_Hf": 0.83}, "Ti": {"effective_coordination_number": 4.35, "oxygen_bond_angstrom": 1.868, "share_of_its_oxygens_on_Si": 0.19, "share_of_its_oxygens_on_Hf": 0.81}}, "Si_O_Si_bridges": 43, "oxygens_on_one_Si": 10, "O_O_bonds": 0}, "structure_from_the_learned_potentials": {"cell_angstrom": [10.5, 10.5, 29.0], "elements": "O O O Si O O Si O O Si Si Si O O Si Si O Si O Si O Si Si Si O O Si O Si O O O Si Si O O Si O O Si O O Si O O O O O O O O O O Si O Si Si O O Si O O O O O O O O Si O O O O Hf Hf O O O O O O O O Hf Hf O O Hf O O O Hf O O O O Hf Hf O O O O Hf O Hf O O O Hf O Hf Hf O O O O O Hf Hf Hf O O O Hf Hf O O Hf O Hf O O O Hf O Hf O O O O Hf O Hf O O O Ti Ti O Na O O Ti Na O Na Ti Na O O O O", "tags": "011011110011110001000010000011011101011110111101000011001110011110001010212112212221211212111111112222111222212212111221122122111222221121122211111111111111111111", "positions_angstrom": [[9.99, 1.163, 5.612], [6.615, 1.043, 11.245], [5.051, 9.26, 16.329], [6.334, 0.602, 7.401], [10.495, 8.623, 9.514], [0.226, 5.044, 12.682], [9.917, 3.052, 14.428], [0.44, 9.673, 11.755], [8.33, 4.993, 8.104], [7.31, 4.896, 9.368], [10.383, 1.856, 9.551], [4.136, 8.617, 10.023], [8.3, 9.543, 11.01], [0.108, 3.106, 10.542], [10.016, 8.405, 7.992], [2.273, 7.023, 7.222], [2.165, 5.665, 6.324], [9.604, 6.201, 12.94], [5.89, 4.426, 8.688], [10.462, 2.546, 6.401], [2.137, 4.033, 8.393], [7.879, 7.685, 6.178], [5.469, 4.628, 13.88], [8.198, 4.75, 6.487], [9.816, 9.944, 7.491], [5.176, 10.099, 6.849], [4.969, 8.501, 7.071], [7.59, 0.715, 6.383], [7.882, 3.974, 12.315], [6.49, 6.052, 10.289], [8.616, 7.689, 7.616], [6.524, 3.584, 13.113], [0.909, 4.153, 11.506], [9.441, 8.991, 12.052], [2.608, 6.528, 8.747], [7.849, 3.955, 10.629], [9.007, 10.452, 6.166], [4.228, 3.603, 14.418], [3.962, 4.851, 10.239], [7.682, 0.335, 10.23], [4.11, 1.358, 12.257], [3.49, 7.952, 6.627], [5.005, 5.909, 11.011], [9.667, 7.402, 11.856], [8.916, 1.307, 9.899], [5.714, 9.967, 13.283], [8.546, 9.016, 5.415], [2.227, 3.374, 11.964], [6.987, 0.029, 8.766], [0.841, 7.789, 7.271], [8.214, 6.169, 5.644], [1.482, 3.083, 6.04], [4.249, 7.336, 10.975], [5.319, 0.315, 11.968], [6.249, 7.796, 6.333], [5.566, 3.624, 7.289], [2.545, 5.162, 9.518], [8.162, 5.519, 12.727], [1.037, 0.702, 9.766], [2.477, 4.132, 6.808], [10.492, 2.224, 7.983], [9.098, 3.109, 12.962], [4.846, 9.863, 10.738], [2.562, 9.093, 9.927], [4.96, 5.473, 12.552], [5.664, 2.043, 7.602], [4.088, 3.887, 6.661], [4.992, 8.235, 8.66], [1.062, 9.634, 10.235], [6.736, 4.058, 6.24], [1.327, 5.357, 10.512], [9.41, 3.754, 6.057], [3.531, 0.351, 21.572], [8.824, 0.406, 19.432], [2.118, 5.607, 22.056], [0.89, 2.4, 14.122], [9.497, 7.281, 17.118], [8.739, 2.109, 23.536], [8.741, 9.105, 23.537], [2.368, 5.613, 19.913], [1.003, 0.358, 21.771], [6.254, 3.859, 21.772], [0.681, 9.108, 23.583], [6.293, 4.962, 18.225], [10.035, 0.357, 23.164], [10.103, 4.344, 15.406], [9.75, 6.837, 14.413], [2.119, 9.107, 22.057], [3.32, 1.186, 15.143], [8.74, 5.609, 23.539], [2.761, 8.3, 16.88], [7.817, 2.074, 16.838], [7.3, 0.366, 17.972], [10.339, 1.913, 19.992], [7.404, 5.476, 19.922], [4.649, 8.729, 18.87], [3.402, 3.949, 19.353], [4.411, 2.225, 16.45], [8.782, 7.352, 21.579], [3.489, 9.105, 23.53], [8.783, 0.353, 21.58], [0.68, 2.108, 23.584], [0.738, 8.538, 17.65], [5.299, 3.652, 19.349], [10.262, 5.319, 17.164], [6.255, 0.36, 21.771], [3.53, 3.855, 21.573], [1.002, 3.857, 21.768], [4.782, 7.357, 23.158], [7.446, 9.11, 19.862], [7.371, 9.108, 22.064], [2.117, 2.108, 22.056], [2.913, 3.089, 17.519], [5.928, 2.108, 23.585], [9.591, 1.378, 17.763], [2.451, 2.231, 19.915], [4.387, 0.803, 17.828], [4.782, 0.356, 23.157], [10.035, 3.857, 23.162], [2.911, 2.343, 13.599], [0.437, 3.76, 18.232], [1.004, 7.357, 21.77], [6.256, 7.359, 21.773], [9.25, 3.65, 19.587], [4.782, 3.857, 23.157], [5.929, 5.607, 23.585], [7.529, 9.05, 15.863], [6.4, 9.002, 17.965], [4.357, 5.794, 18.164], [7.369, 2.109, 22.063], [3.488, 2.106, 23.527], [3.489, 5.609, 23.528], [0.682, 5.606, 23.583], [10.035, 7.357, 23.162], [0.059, 9.285, 15.889], [8.61, 7.259, 19.374], [3.532, 7.353, 21.572], [7.742, 2.166, 19.907], [7.021, 7.103, 18.036], [8.78, 3.856, 21.58], [7.37, 5.608, 22.065], [5.929, 9.11, 23.584], [1.142, 1.884, 18.403], [2.143, 8.5, 19.345], [8.966, 2.001, 15.235], [6.261, 1.198, 15.606], [2.907, 6.941, 18.747], [3.446, 9.694, 17.829], [6.11, 3.324, 16.922], [4.344, 6.947, 15.85], [1.416, 6.462, 17.61], [8.343, 4.056, 17.733], [6.132, 10.006, 15.078], [5.119, 1.207, 19.894], [5.859, 5.561, 15.079], [0.166, 0.318, 14.355], [9.186, 8.345, 15.294], [3.55, 2.387, 10.299], [9.835, 5.703, 19.267], [9.074, 9.313, 13.592], [1.671, 0.016, 17.824], [9.854, 9.042, 19.075]]}, "structure_after_r2SCAN": {"cell_angstrom": [10.5, 10.5, 29.0], "elements": "O O O Si O O Si O O Si Si Si O O Si Si O Si O Si O Si Si Si O O Si O Si O O O Si Si O O Si O O Si O O Si O O O O O O O O O O Si O Si Si O O Si O O O O O O O O Si O O O O Hf Hf O O O O O O O O Hf Hf O O Hf O O O Hf O O O O Hf Hf O O O O Hf O Hf O O O Hf O Hf Hf O O O O O Hf Hf Hf O O O Hf Hf O O Hf O Hf O O O Hf O Hf O O O O Hf O Hf O O O Ti Ti O Na O O Ti Na O Na Ti Na O O O O", "tags": "011011110011110001000010000011011101011110111101000011001110011110001010212112212221211212111111112222111222212212111221122122111222221121122211111111111111111111", "positions_angstrom": [[9.99, 1.163, 5.612], [6.714, 0.908, 11.258], [4.907, 8.697, 15.84], [6.334, 0.602, 7.401], [10.478, 8.542, 9.508], [0.276, 4.738, 12.587], [9.889, 2.616, 14.111], [0.381, 9.476, 11.761], [8.33, 4.993, 8.104], [7.31, 4.896, 9.368], [10.417, 1.744, 9.522], [4.133, 8.648, 9.999], [8.298, 9.325, 10.866], [0.127, 3.026, 10.446], [10.016, 8.405, 7.992], [2.273, 7.023, 7.222], [2.165, 5.665, 6.324], [9.703, 5.932, 12.809], [5.89, 4.426, 8.688], [10.462, 2.546, 6.401], [2.137, 4.033, 8.393], [7.879, 7.685, 6.178], [5.46, 4.453, 13.846], [8.198, 4.75, 6.487], [9.816, 9.944, 7.491], [5.176, 10.099, 6.849], [4.969, 8.501, 7.071], [7.59, 0.715, 6.383], [7.853, 3.795, 12.213], [6.568, 6.073, 10.294], [8.616, 7.689, 7.616], [6.454, 3.45, 12.969], [1.025, 3.982, 11.38], [9.393, 8.698, 11.921], [2.608, 6.528, 8.747], [7.772, 3.843, 10.539], [9.007, 10.452, 6.166], [4.072, 3.61, 14.148], [4.036, 5.004, 10.286], [7.742, 0.206, 10.208], [4.276, 1.325, 12.215], [3.49, 7.952, 6.627], [5.106, 6.02, 11.083], [9.701, 7.117, 11.685], [8.968, 1.176, 9.893], [5.6, 9.512, 12.864], [8.546, 9.016, 5.415], [2.382, 3.206, 11.696], [6.987, 0.029, 8.766], [0.841, 7.789, 7.271], [8.214, 6.169, 5.644], [1.482, 3.083, 6.04], [4.412, 7.472, 11.053], [5.336, 0.191, 11.817], [6.249, 7.796, 6.333], [5.566, 3.624, 7.289], [2.601, 5.155, 9.521], [8.22, 5.297, 12.699], [1.027, 0.568, 9.753], [2.477, 4.132, 6.808], [10.492, 2.224, 7.983], [9.014, 2.81, 12.711], [4.751, 10.051, 10.441], [2.523, 8.946, 9.982], [5.137, 5.574, 12.633], [5.664, 2.043, 7.602], [4.088, 3.887, 6.661], [4.992, 8.235, 8.66], [1.044, 9.525, 10.26], [6.736, 4.058, 6.24], [1.384, 5.302, 10.512], [9.41, 3.754, 6.057], [3.418, -0.252, 21.098], [8.738, -0.168, 18.998], [2.005, 5.004, 21.583], [0.867, 2.032, 13.712], [9.422, 6.789, 16.833], [8.626, 1.506, 23.063], [8.628, 8.502, 23.064], [2.272, 4.997, 19.51], [0.89, -0.245, 21.298], [6.141, 3.256, 21.298], [0.568, 8.505, 23.11], [6.23, 4.431, 17.512], [9.922, -0.246, 22.69], [10.066, 3.885, 15.096], [9.991, 6.547, 14.254], [2.006, 8.504, 21.583], [3.329, 0.866, 14.798], [8.627, 5.006, 23.065], [2.481, 8.048, 16.24], [7.788, 1.482, 16.386], [7.277, -0.234, 17.507], [10.223, 1.369, 19.598], [7.286, 4.891, 19.407], [4.468, 7.875, 18.302], [3.363, 3.371, 18.904], [4.416, 1.573, 16.272], [8.669, 6.749, 21.106], [3.376, 8.502, 23.056], [8.67, -0.25, 21.107], [0.567, 1.505, 23.111], [0.648, 8.038, 17.382], [5.224, 2.981, 18.617], [10.344, 4.884, 16.843], [6.142, -0.243, 21.298], [3.416, 3.252, 21.1], [0.888, 3.254, 21.295], [4.669, 6.754, 22.685], [7.288, 8.508, 19.384], [7.258, 8.505, 21.591], [2.004, 1.505, 21.582], [2.818, 2.469, 17.118], [5.815, 1.505, 23.111], [9.51, 0.905, 17.374], [2.387, 1.659, 19.482], [4.446, 0.077, 17.538], [4.669, -0.247, 22.683], [9.922, 3.254, 22.689], [2.911, 2.198, 13.417], [0.357, 3.246, 17.824], [0.891, 6.754, 21.297], [6.142, 6.756, 21.3], [9.096, 3.077, 19.112], [4.669, 3.254, 22.684], [5.816, 5.004, 23.112], [7.363, 8.387, 15.575], [6.251, 8.434, 17.524], [4.21, 5.213, 17.783], [7.256, 1.506, 21.59], [3.374, 1.502, 23.053], [3.376, 5.006, 23.055], [0.569, 5.003, 23.11], [9.921, 6.754, 22.689], [-0.194, 8.989, 15.771], [8.443, 6.657, 18.933], [3.418, 6.75, 21.098], [7.606, 1.569, 19.457], [6.892, 6.542, 17.564], [8.666, 3.253, 21.107], [7.257, 5.005, 21.592], [5.816, 8.507, 23.111], [1.035, 1.37, 18.027], [2.115, 8.059, 18.926], [9.005, 1.459, 14.826], [6.239, 0.534, 15.202], [2.986, 6.405, 18.608], [3.266, 9.095, 17.417], [6.071, 2.728, 16.269], [3.972, 6.441, 15.585], [1.458, 6.039, 17.292], [8.192, 3.466, 17.275], [6.057, 9.376, 14.658], [5.01, 0.734, 19.542], [5.895, 5.152, 15.216], [0.374, -0.147, 14.168], [9.102, 7.926, 15.114], [4.467, 2.744, 10.485], [9.74, 5.142, 18.841], [8.91, 8.92, 13.434], [1.576, -0.476, 17.502], [9.778, 8.505, 18.803]]}, "run_times": ["melt and quench of 2 cells with the learned potential PET-MAD, 64 runs (162 atoms): 1,758 to 5,861 s each on 4 vCPUs (AMD EPYC, Intel Xeon).", "r²SCAN relaxation, 127 runs (162 atoms): 90 to 885 s each on 16 vCPUs (AMD EPYC, Intel Xeon).", "HSE06 single point, 4 runs (162 atoms): 445 to 780 s each on 16 vCPUs (AMD EPYC, Intel Xeon)."]}